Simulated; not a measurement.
{"formula": "ZnMn4O8", "space_group": "R-3m", "property": "surface energy and work function", "of": {"face": "(0 0 0 1)", "terminations": ["4 O, with 4 Mn at 1.01 Å beneath it as cut", "Zn, with 4 O at 1.47 Å beneath it as cut"]}, "method": {"name": "r²SCAN on a slab", "program": "dft", "known_error": "In our r²SCAN tests on four faces of Fe and Ni, work functions were 0.25 to 1.0 eV too low, and Fe's mean surface energy matched measurement; other magnets' are untested."}, "notes": ["The slab was started in the crystal's magnetic order, and no other was tried at the face.", "The surface stress is rough: in our test on one face of a metal, it went from 0.8 to 1.9 N/m with the mesh and the thickness.", "The moments are sizes, for each element's outermost atoms, however deep those lie. Each is within a sphere whose radius is about 0.4 of its atom's shortest bond, so a change in that bond at the face changes the value by that alone.", "The cut breaks 10.3 Zn–O (2.11 Å) bonds per nm², for the two new faces together.", "The slab's two sides differ, so its energy and stress are their means, and any pair of numbers is in the order of the terminations.", "The slab's atoms weren't shaken in DFT, so any distortion that orders the orbitals at the face may have been missed. In our tests with a U on six faces whose ions have a choice of orbitals, shaking lowered two surface energies, by 12 and 23%.", "The slab is bare and stoichiometric. A learned potential (PET-OMat) chose its cut and starting positions, from which r²SCAN relaxed it, with its middle held. A reconstruction may have been missed, and no other thickness was tried.", "The remaining notes are on the crystal's structure and ground state.", "Without a U, r²SCAN can turn an insulating oxide or halide with moments into a metal.", "r²SCAN can give a metal moments that are too large, or that the real one lacks, and can choose the wrong order."], "caution": "Some of these results are doubtful; see the notes after them.", "values": {"mean_surface_energy_J_per_m2": 0.69, "work_function_eV": [6.61, 4.64], "mean_tensile_surface_stress_averaged_over_directions_N_per_m": 0.9, "outer_atoms_move_out_from_slab_middle_A": [{"O": -0.1}, {"Zn": -0.01}], "moment_within_spheres_of_topmost_atoms_μB": [{"Mn": {"least": 2.46, "greatest": 3.27}}, {"Mn": {"least": 2.39, "greatest": 3.87}}], "their_moment_within_spheres_in_the_crystal_μB": [{"Mn": {"least": 2.45, "greatest": 3.89}}, {"Mn": {"least": 2.45, "greatest": 3.89}}]}, "structure": {"cell": {"a": 5.795, "c": 14.842}, "sites": [["Zn", "3a", 0, 0, 0], ["Mn", "3b", 0, 0, 0.5], ["Mn", "9d", 0.5, 0, 0.5], ["O", "6c", 0, 0, 0.2315], ["O", "18h", 0.153, 0.847, 0.0979]], "relaxed_in": "r²SCAN", "starting_structure": "a calculated one from the Alexandria database", "slab": {"atoms": 39, "thickness_A": 14.8, "surface_cell": {"a": 5.79, "b": 5.79, "gamma": 120.0}}}, "ground_state": {"method": "r²SCAN", "program": "dft", "energy_above_hull_meV_per_atom": 101, "magnetic_order": "ferrimagnetic", "kind_of_order_is_decided_in_this_method": false}, "notes_on_the_results": {"notes": ["In r²SCAN+U (U = 1.7 eV on Mn) the crystal has a gap of 0.29 eV. Here it's relaxed and cut without the U, which our slabs keep only for closed shells, or for magnets with a clear gap. The slab's d or f electrons may still have settled in other orbitals than the crystal's, which isn't checked directly.", "Another cut of this face gives 0.65 J/m².", "The remaining notes are on the crystal's structure and ground state.", "Learned potentials relaxed some other structures of this formula and put them higher, and DFT didn't calculate them, so one may still be lower.", "The magnetic order is undecided, since the lowest states are too close to rank with confidence."]}, "run_times": {"this_property": ["The learned potential PET-OMat, first guess at the structure, which DFT may not use (13 atoms): 11 s on 4 vCPUs (AMD EPYC).", "The learned potential PET-OMat, screening and relaxations of candidate slabs, 3 runs (at most 96 atoms): from 2.5 min (1 face) to 4.9 min (13 faces) on 16 vCPUs (AMD EPYC), summing to 11 min.", "r²SCAN relaxation in a fixed cell, 4 runs (spin-polarised, cell with vacuum): from 1.7 min (39 atoms, 49 k-points, 5 steps) to 6.4 min (39 atoms, 49 k-points, 12 steps) on 16 vCPUs (Intel Xeon), summing to 16 min.", "r²SCAN single point, 8 runs (spin-polarised): from 52 s (13 atoms, 1,400 k-points) to 10 min (78 atoms, 60 k-points, cell with vacuum) on 16 vCPUs, summing to 21 min.", "r²SCAN single point with band energies (39 atoms, 100 k-points, bands at 24 k-points, spin-polarised, cell with vacuum): 88 s on 16 vCPUs (AMD EPYC).", "Together these used 13 vCPU-hours.", "These runs were for 4 cuts of its faces together."]}}